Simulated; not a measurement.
{"formula": "C8H20Br2CoO6", "space_group": "P-1", "property": "magnetic ordering temperature, exchange couplings and magnons", "method": {"name": "r²SCAN+rVV10 fit to collinear orders' energies, with a classical Monte Carlo", "program": "The DFT code and UppASD 6.0.2", "known_error": "On insulators in our tests, it came within a quarter of the measured ordering temperature for 8 of 17, and was mostly too high."}, "notes": ["These values belong to the calculated collinear order, which may well not be the real one, and another order would have others.", "The couplings are from the energies of collinear orders, with the relaxed crystal held. 14 runs were made, in cells of up to 74 atoms. The k-meshes have 16 to 18 points.", "The Curie–Weiss temperature is much rougher than an ordering temperature, and can have the wrong sign where couplings compete.", "A coupling's neighbours are the number of such pairs that an atom of its first site has, on average.", "With the same couplings, quantum spins S would have mean-field and Curie–Weiss temperatures (S + 1)/S times as large as these classical ones.", "The remaining notes are on the crystal's structure and ground state.", "Without a U, the gap in r²SCAN+rVV10 of a compound with moments on an open d shell can be several times too narrow.", "r²SCAN+rVV10 can choose the wrong magnetic order, or give one to a crystal that really has none."], "caution": "Some of these results are doubtful; see the notes after them.", "structure": {"cell": {"a": 5.716, "b": 6.86, "c": 10.062, "alpha": 99.77, "beta": 102.04, "gamma": 111.76}, "sites": [["Co", "1a", 0, 0, 0], ["H", "2i", 0.1609, 0.2516, 0.7913], ["H", "2i", 0.1609, 0.4851, 0.9023], ["H", "2i", 0.2343, 0.6306, 0.3586], ["H", "2i", 0.2665, 0.9549, 0.2347], ["H", "2i", 0.2637, 0.7418, 0.5379], ["H", "2i", 0.3023, 0.1053, 0.6065], ["H", "2i", 0.3024, 0.2507, 0.4748], ["H", "2i", 0.3539, 0.5693, 0.1493], ["H", "2i", 0.4533, 1.0007, 0.1381], ["H", "2i", 0.4921, 0.3969, 0.2153], ["C", "2i", 0.2729, 0.3886, 0.8852], ["C", "2i", 0.332, 0.7779, 0.447], ["C", "2i", 0.3713, 0.1373, 0.5151], ["C", "2i", 0.4645, 0.4722, 0.1297], ["O", "2i", 0.2495, 0.9374, 0.4042], ["O", "2i", 0.2673, 0.9366, 0.1356], ["O", "2i", 0.3109, 0.2977, 0.0028], ["Br", "2i", 0.0981, 0.817, 0.7875]], "relaxed_in": "r²SCAN+rVV10", "starting_structure": "a measured one from the Crystallography Open Database"}, "values": {"curie_temperature_K": 0.25, "mean_field_temperature_K": 0.71, "curie_weiss_temperature_K": 0.71, "model_keeps_the_order": true, "magnon_bandwidth_meV": 0.3, "mean_spins_with_what_they_induce_μB": {"Co": 3.0}, "chief_couplings": [{"pair": "Co–Co", "distance_Å": 5.72, "neighbours": 2, "J_meV": 0.06}, {"pair": "Co–Co", "distance_Å": 6.86, "neighbours": 2, "J_meV": -0.02}, {"pair": "Co–Co", "distance_Å": 7.12, "neighbours": 2, "J_meV": 0.05}]}, "ground_state": {"method": "r²SCAN+rVV10", "program": "dft", "energy_above_hull_meV_per_atom": 161, "magnetic_order": "ferromagnetic", "kind_of_order_is_decided_in_this_method": false}, "notes_on_the_results": {"notes": ["They are fitted to E = −Σ J e·e over pairs of unit vectors, so a positive J favours parallel spins. There are 4 couplings, out to 10.1 Å, which take in those of longer bonds. Of the couplings, 1 is too small to tell from none, and taken as none. The fit misses the energies by 0.00 meV per spin, where those energies span 0.22 meV per spin.", "All of one atom's couplings add up to: Co +0.18 meV.", "In the model this order is stable against every small turn, so no spiral, canting or other order lies lower.", "In one direction its order has next to no stiffness, since its layers or chains are hardly coupled or since couplings cancel, and a lone layer or chain of such spins never quite orders. So the Monte Carlo's figure is only an estimate: the temperature at which the order spreads across the finite sample that was simulated, or across one of its layers. Whether and where the real crystal orders would depend on its anisotropy and on quantum fluctuations, which are left out.", "The magnons are from linear spin-wave theory without anisotropy, and some spins twist almost freely, at least in one direction, so no stiffness is given for the long waves.", "The remaining notes are on the crystal's structure and ground state.", "The magnetic order is undecided, since the lowest states are too close to rank with confidence."]}, "run_times": {"this_property": ["r²SCAN+rVV10 single point, 14 runs (74 atoms, spin-polarised): from 15 s to 29 s (both of those: 16 k-points) on 16 vCPUs (AMD EPYC), summing to 4.9 min.", "UppASD, classical Heisenberg Monte Carlo temperature scan with the model's ground state and spin waves (1 spin and 3 couplings per cell, supercells of some thousands of spins): 40 s on 16 vCPUs (AMD EPYC).", "Together these used 90 vCPU-minutes."]}}